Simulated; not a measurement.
{"formula": "TaP2Se6", "space_group": "R3", "property": "orbital make-up of the electronic states", "method": {"name": "r²SCAN+rVV10, with Löwdin's projections of the states", "program": "our DFT code", "known_error": "In our tests on 61 crystals, our DFT code and VASP agreed within 0.05 eV on a centre and 1 point on a share nine times in ten, but another choice of orbitals often changes a share by 10 to 60% of itself, and typically moves a centre by 0.1 eV, or by 0.3 for an early metal's d and 0.7 for a metal's p."}, "notes": ["Our DFT code projects the states on free atoms' orbitals, made orthogonal by Löwdin's method, and our own script averages over energy, so counts and shares are approximate.", "A shell's centre is the mean energy of the middle 80% of its filled states, over all its element's atoms, and its marks are the means around their 10% and 90% points. Its count includes its share of the bonds, so a formally empty shell has one too.", "Energies are from the Fermi level, and states are counted down to −17 eV. A shell may have gaps between its marks, so its centre is a mean and needn't be a level. Weight in a distant band can pull a mark far out, and the centre too.", "Densities of states are of both spins, and are converged to about 5%, except beside narrow peaks and in dips. Those at the Fermi level are averaged over about 0.1 eV, so beside a steep edge they take in its tail.", "The rest of the states lies in shells that aren't named, such as most elements' outer s, or in no orbital, as between the atoms. Most metals' empty p shells aren't projected on, so their neighbours' counts and shares take in part of that weight.", "These states are calculated without spin–orbit coupling, which would split Se 4p and Ta 5d."], "caution": "The crystal's structure or ground state is in some doubt; see the notes after the results.", "values": {"filled_shells": {"Ta 5d": {"electrons_per_atom": 3.7, "centre_eV": -3.62, "lower_mark_eV": null, "upper_mark_eV": -0.8}, "P 3p": {"electrons_per_atom": 3.0, "centre_eV": null, "lower_mark_eV": null, "upper_mark_eV": -3.1}, "Se 4p": {"electrons_per_atom": 4.3, "centre_eV": -3.54, "lower_mark_eV": -6.9, "upper_mark_eV": -1.6}}, "states_at_the_fermi_level_per_eV_per_atom": 0.37, "mean_states_per_eV_per_atom_in_ranges_from_the_fermi_level": {"−1.5 to 0 eV": 0.22, "−0.3 to 0 eV": 0.37, "0 to 0.3 eV": 0.23, "0 to 1.5 eV": 0.41}, "shares_at_the_fermi_level_percent": {"Ta 5d": 44, "Se 4p": 37, "P 3p": 10, "the rest": 10}, "states_at_the_fermi_level_per_eV_per_atom_of_its_element": {"Ta 5d": 1.47, "P 3p": 0.16, "Se 4p": 0.21}}, "structure": {"cell": {"a": 6.312, "c": 19.454}, "sites": [["Ta", "3a", 0, 0, 0], ["P", "3a", 0, 0, 0.2726], ["P", "3a", 0, 0, 0.3858], ["Se", "9b", 0.0142, 0.3352, 0.7443], ["Se", "9b", 0.0173, 0.6563, 0.5763]], "relaxed_in": "r²SCAN+rVV10", "starting_structure": "a calculated one from the Alexandria database"}, "ground_state": {"method": "r²SCAN+rVV10", "program": "our DFT code", "energy_above_hull_meV_per_atom": 54, "magnetic_order": "none"}, "notes_on_the_results": {"notes": ["Part of P 3p lies far down, among the s bands, which pull its lower mark down to −14.2 eV, and can pull its centre too, which comes out at −7.27 eV, so neither is given as a value.", "Part of Ta 5d lies far down, among the s bands, which pull its lower mark down to −9.6 eV, so that isn't given as a value.", "Within 1.5 eV of the Fermi level the density of states, per eV and atom and averaged over about 0.1 eV, is highest (1.09) at +0.55 eV. It stays above half of that from +0.43 to +0.93 eV. Unaveraged, it is under 0.002, as in a gap or a very light band, from about −1.22 to −0.22 eV.", "The remaining notes are on the crystal's structure and ground state.", "Started from a learned potential's guess instead, DFT relaxes the crystal into another form, with space group P1 and 25.32 Å³ per atom, which is 6 meV per atom lower, and which the energy above the hull doesn't count."]}, "run_times": {"this_property": ["Our DFT code, r²SCAN+rVV10 single point with density of states (9 atoms, 7×7×7 k-mesh, 13×13×13 k-mesh for the density of states): 65 s on 16 vCPUs (AMD EPYC)."]}}